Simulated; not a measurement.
{"material": "amorphous Zr₀.₆Ti₀.₄O₂ on monolayer MoS₂", "family": "amorphous insulators on monolayer channels", "design": {"channel": "MoS2", "host": "Zr", "guest": "Ti", "share": 0.4, "nitrogen": 0}, "what": "one cell of amorphous Zr₀.₆Ti₀.₄O₂", "formula": "Ti14Zr21O70", "method": "Quenched from the melt with the learned potential PET-MAD, which also gave the vibrations, and relaxed with its cell in r²SCAN (our DFT code). The gap with vibrations is from one snapshot, so its difference from the gap at rest is noisy. A gap is at Γ. It passes over one filled level for every 20 anions, and up to as many empty ones that are spread over fewer than ten atoms. The optical permittivity is from r²SCAN in VASP.", "check_against_measurements": {"summary": "This method failed its check, against 20 barriers for holes by photoemission on MoS₂ and WS₂ of one or more layers. A change of insulator was 1.31 eV off (root mean square), where 0.5 was allowed and predicting no change gives 1.28. The values were 1.0 eV off, and the worst, one each of TiO₂ and ZnO, 2.5 eV. Three changes of channel on silica were 0.95 eV off, against 0.57. Six conduction edges by internal photoemission were from 0.4 eV too low to 1.4 eV too high. These figures are from before hydrogen was tethered to the anions in the melt. The channel's gap, which the barrier for electrons subtracts, is unchecked, as are the density, the permittivity and the bonds.", "properties": {}}, "caveats": ["By our own rule, a cell is partly crystallised if its cations' strongest Bragg peak is over half a perfect crystal's. Glassy ones have 0.15 to 0.4 of it, and some lie between.", "The hybrid's gaps of these glasses can miss those of real films by about 2 eV either way. Silica's is 9.9 eV against a measured 8.9 (Afanas'ev and Stesmans, 2000)."], "quench_ps": 14.4, "partly_crystallised": false, "density_g_cm3": 4.686, "optical_permittivity_zz": 4.886, "gap_ev": {"r2scan": 3.704, "hse06": 4.925, "dielectric_dependent_pbe0": 5.252, "dielectric_dependent_pbe0_with_vibrations": 4.677}, "cations": {"Ti": {"anions_around": 5.5, "median_bond_angstrom": 1.916}, "Zr": {"anions_around": 6.571, "median_bond_angstrom": 2.125}}, "largest_force_left_ev_angstrom": 0.022, "structure_from_learned_potential": {"lattice_angstrom": [[10.939, 0.0, 0.0], [0.0, 10.939, 0.0], [0.0, 0.0, 10.939]], "sites_fractional": [["Ti", 0.9283, 0.1186, 0.3168], ["O", 0.3293, 0.5821, 0.0245], ["O", 0.5635, 0.3619, 0.1533], ["Ti", 0.4361, 0.1902, 0.9495], ["O", 0.6593, 0.9847, 0.4672], ["O", 0.6467, 0.2103, 0.8546], ["O", 0.8142, 0.167, 0.0402], ["O", 0.8874, 0.9851, 0.4168], ["O", 0.2339, 0.88, 0.9995], ["O", 0.2839, 0.1126, 0.98], ["O", 0.102, 0.6472, 0.1769], ["O", 0.3924, 0.3544, 0.9778], ["O", 0.7531, 0.1667, 0.6095], ["O", 0.0528, 0.1696, 0.4194], ["Zr", 0.2909, 0.9771, 0.84], ["Ti", 0.2478, 0.9457, 0.366], ["Zr", 0.6903, 0.4915, 0.1592], ["O", 0.8262, 0.4037, 0.7789], ["Ti", 0.7907, 0.2714, 0.9198], ["Zr", 0.2032, 0.7688, 0.6378], ["O", 0.9856, 0.3619, 0.9681], ["Ti", 0.8685, 0.2968, 0.6449], ["Zr", 0.484, 0.7018, 0.34], ["O", 0.9877, 0.0204, 0.1878], ["O", 0.526, 0.581, 0.1974], ["O", 0.6208, 0.9751, 0.6993], ["O", 0.0349, 0.287, 0.6263], ["Zr", 0.9314, 0.6753, 0.1039], ["O", 0.0139, 0.7475, 0.6565], ["O", 0.2146, 0.6085, 0.5442], ["O", 0.1749, 0.8131, 0.4546], ["O", 0.752, 0.9805, 0.2143], ["Zr", 0.4321, 0.329, 0.5076], ["Ti", 0.1274, 0.1356, 0.5766], ["O", 0.8768, 0.7748, 0.2434], ["Zr", 0.3428, 0.5026, 0.8586], ["O", 0.1283, 0.8712, 0.7954], ["O", 0.4319, 0.1347, 0.7879], ["O", 0.0295, 0.0439, 0.9628], ["Zr", 0.4021, 0.439, 0.1595], ["Ti", 0.0288, 0.3909, 0.1249], ["O", 0.9881, 0.0415, 0.6172], ["Ti", 0.9771, 0.7837, 0.8258], ["Zr", 0.0012, 0.4917, 0.8331], ["Zr", 0.8094, 0.9739, 0.5967], ["Zr", 0.1614, 0.0206, 0.1042], ["O", 0.3651, 0.3489, 0.325], ["Zr", 0.8538, 0.9894, 0.0565], ["O", 0.1662, 0.1065, 0.7477], ["O", 0.6285, 0.8055, 0.2955], ["Zr", 0.1314, 0.6338, 0.3699], ["Zr", 0.4795, 0.9475, 0.5498], ["Ti", 0.5878, 0.1823, 0.7001], ["Zr", 0.1698, 0.4333, 0.5963], ["O", 0.8609, 0.6445, 0.7909], ["O", 0.2474, 0.2714, 0.5194], ["O", 0.2356, 0.1002, 0.2584], ["O", 0.7874, 0.1974, 0.3347], ["O", 0.0084, 0.5142, 0.6503], ["O", 0.7443, 0.6316, 0.0306], ["O", 0.4932, 0.1401, 0.5359], ["O", 0.6171, 0.7259, 0.7951], ["O", 0.9628, 0.6356, 0.4268], ["O", 0.6858, 0.5713, 0.6165], ["O", 0.8984, 0.4943, 0.1625], ["O", 0.7193, 0.5397, 0.3425], ["O", 0.014, 0.2588, 0.2167], ["O", 0.8268, 0.4055, 0.5276], ["Zr", 0.1856, 0.2815, 0.3224], ["O", 0.1284, 0.445, 0.4028], ["O", 0.3609, 0.4427, 0.6449], ["O", 0.4048, 0.8964, 0.3819], ["O", 0.1979, 0.3908, 0.1597], ["O", 0.0445, 0.641, 0.9291], ["O", 0.1772, 0.4418, 0.7984], ["O", 0.9267, 0.8259, 0.9921], ["O", 0.6819, 0.9178, 0.9956], ["O", 0.5993, 0.316, 0.4132], ["O", 0.8753, 0.9243, 0.7821], ["O", 0.54, 0.0899, 0.282], ["O", 0.3136, 0.6474, 0.2873], ["O", 0.2426, 0.0383, 0.5057], ["O", 0.5167, 0.0967, 0.0502], ["Ti", 0.7819, 0.8578, 0.3475], ["Zr", 0.4954, 0.6058, 0.6457], ["O", 0.1845, 0.8737, 0.2228], ["O", 0.5715, 0.3333, 0.6453], ["O", 0.721, 0.4127, 0.9822], ["O", 0.3337, 0.6619, 0.7471], ["Ti", 0.6047, 0.8808, 0.8469], ["O", 0.7944, 0.7997, 0.5227], ["Zr", 0.7036, 0.5607, 0.8579], ["Ti", 0.6733, 0.4584, 0.4722], ["Zr", 0.5691, 0.9539, 0.1559], ["Ti", 0.6371, 0.1458, 0.394], ["O", 0.5252, 0.514, 0.8177], ["O", 0.9, 0.185, 0.8015], ["O", 0.3407, 0.9028, 0.6686], ["O", 0.4998, 0.5258, 0.4704], ["Ti", 0.006, 0.0582, 0.7972], ["O", 0.4997, 0.756, 0.5342], ["O", 0.4521, 0.8979, 0.8898], ["Zr", 0.8749, 0.6324, 0.5807], ["Zr", 0.2761, 0.7384, 0.1151], ["O", 0.4371, 0.8175, 0.1591]]}, "structure_after_r2scan": {"lattice_angstrom": [[10.873, -0.114, 0.039], [-0.114, 10.992, 0.22], [0.039, 0.22, 10.993]], "sites_fractional": [["Ti", 0.929, 0.1208, 0.3182], ["O", 0.3336, 0.5877, 0.0255], ["O", 0.5615, 0.3573, 0.1476], ["Ti", 0.4418, 0.1928, 0.9454], ["O", 0.6612, 0.9873, 0.4688], ["O", 0.6328, 0.2125, 0.8595], ["O", 0.8089, 0.1491, 0.0385], ["O", 0.8928, 0.9823, 0.4194], ["O", 0.2351, 0.8852, 0.0011], ["O", 0.2825, 0.1167, 0.9727], ["O", 0.1041, 0.6647, 0.1782], ["O", 0.3893, 0.3542, 0.9755], ["O", 0.748, 0.1663, 0.6118], ["O", 0.044, 0.1816, 0.424], ["Zr", 0.2938, 0.9772, 0.8387], ["Ti", 0.25, 0.9559, 0.3656], ["Zr", 0.6931, 0.4836, 0.159], ["O", 0.8238, 0.3956, 0.7757], ["Ti", 0.7862, 0.2619, 0.9243], ["Zr", 0.2081, 0.7708, 0.6343], ["O", 0.9829, 0.3505, 0.9636], ["Ti", 0.8666, 0.294, 0.6469], ["Zr", 0.4885, 0.6923, 0.3334], ["O", 0.9941, 0.0255, 0.1926], ["O", 0.5277, 0.5732, 0.1983], ["O", 0.6228, 0.9727, 0.7045], ["O", 0.0354, 0.2906, 0.6371], ["Zr", 0.9345, 0.6728, 0.1006], ["O", 0.0166, 0.7481, 0.6525], ["O", 0.2146, 0.611, 0.545], ["O", 0.1805, 0.8134, 0.4508], ["O", 0.7533, 0.989, 0.228], ["Zr", 0.431, 0.3255, 0.504], ["Ti", 0.1237, 0.1389, 0.5804], ["O", 0.8744, 0.7966, 0.2168], ["Zr", 0.3409, 0.5094, 0.8632], ["O", 0.1342, 0.8588, 0.7967], ["O", 0.429, 0.1308, 0.7871], ["O", 0.0269, 0.0343, 0.9651], ["Zr", 0.402, 0.4356, 0.1554], ["Ti", 0.0291, 0.3873, 0.1159], ["O", 0.9764, 0.0537, 0.6215], ["Ti", 0.9802, 0.7774, 0.8217], ["Zr", 0.9969, 0.4858, 0.8282], ["Zr", 0.8068, 0.9717, 0.5979], ["Zr", 0.1663, 0.0282, 0.1031], ["O", 0.3631, 0.3497, 0.3234], ["Zr", 0.8607, 0.9709, 0.071], ["O", 0.1604, 0.1004, 0.7491], ["O", 0.6339, 0.8055, 0.307], ["Zr", 0.1329, 0.6397, 0.3716], ["Zr", 0.4888, 0.9393, 0.5506], ["Ti", 0.5851, 0.1796, 0.7001], ["Zr", 0.17, 0.4345, 0.5964], ["O", 0.8621, 0.636, 0.7863], ["O", 0.2439, 0.2716, 0.5201], ["O", 0.2308, 0.1117, 0.26], ["O", 0.791, 0.2022, 0.3388], ["O", 0.0074, 0.5156, 0.6457], ["O", 0.7426, 0.6246, 0.0337], ["O", 0.4924, 0.1375, 0.538], ["O", 0.631, 0.7294, 0.8133], ["O", 0.9578, 0.6527, 0.4185], ["O", 0.6837, 0.5723, 0.6089], ["O", 0.9047, 0.49, 0.1589], ["O", 0.7254, 0.5396, 0.3366], ["O", 0.0122, 0.2589, 0.2152], ["O", 0.8274, 0.406, 0.5276], ["Zr", 0.1795, 0.288, 0.3242], ["O", 0.1275, 0.4506, 0.4048], ["O", 0.3609, 0.4398, 0.6372], ["O", 0.4092, 0.9209, 0.383], ["O", 0.1957, 0.3968, 0.1576], ["O", 0.0373, 0.6285, 0.9328], ["O", 0.1772, 0.4489, 0.7975], ["O", 0.9257, 0.819, 0.983], ["O", 0.681, 0.9182, 0.0107], ["O", 0.5998, 0.3192, 0.4094], ["O", 0.8767, 0.9158, 0.7789], ["O", 0.5458, 0.102, 0.2809], ["O", 0.3128, 0.6501, 0.2892], ["O", 0.2205, 0.0356, 0.5071], ["O", 0.5061, 0.0904, 0.0516], ["Ti", 0.791, 0.8577, 0.3465], ["Zr", 0.4909, 0.5943, 0.6351], ["O", 0.2013, 0.8842, 0.2219], ["O", 0.5688, 0.331, 0.6421], ["O", 0.7289, 0.4079, 0.9833], ["O", 0.3384, 0.6599, 0.7415], ["Ti", 0.609, 0.8803, 0.8586], ["O", 0.7922, 0.8003, 0.5274], ["Zr", 0.7016, 0.5596, 0.8603], ["Ti", 0.6771, 0.4582, 0.4692], ["Zr", 0.571, 0.9601, 0.1678], ["Ti", 0.6383, 0.151, 0.3965], ["O", 0.5242, 0.5143, 0.8131], ["O", 0.8893, 0.1777, 0.8056], ["O", 0.3428, 0.9071, 0.6671], ["O", 0.5015, 0.522, 0.4621], ["Ti", 0.9972, 0.0555, 0.8008], ["O", 0.4884, 0.7502, 0.528], ["O", 0.4519, 0.8905, 0.8889], ["Zr", 0.8754, 0.6346, 0.5775], ["Zr", 0.2808, 0.7438, 0.1157], ["O", 0.4464, 0.8137, 0.167]]}, "run_times": ["r²SCAN and HSE06 on the channel in our DFT code, 2 runs (3 to 12 atoms): 8 to 30 s each on 16 vCPUs (AMD EPYC, Intel Xeon).", "melt, quench and vibrations of the glass with PET-MAD, 6 runs (105 atoms): 2,204 to 2,506 s each on 4 vCPUs (AMD EPYC).", "r²SCAN relaxation of the glass in our DFT code, 6 runs (105 atoms): 229 to 558 s each on 16 vCPUs (AMD EPYC).", "levels of the glass in our DFT code, once with HSE06 and twice with dielectric-dependent PBE0, 6 runs (105 atoms): 241 to 384 s each on 16 vCPUs (AMD EPYC).", "melt and quench of the film with PET-MAD, 16 runs (123 atoms): 2,010 to 2,421 s each on 4 vCPUs (AMD EPYC).", "relaxation of the sheet on the film with PET-MAD and D3, 16 runs (159 atoms): 351 to 677 s each on 4 vCPUs (AMD EPYC, Intel Xeon).", "r²SCAN+rVV10 relaxation of the stack in our DFT code, 16 runs (159 atoms): 66 to 162 s each on 16 vCPUs (AMD EPYC, Intel Xeon)."]}